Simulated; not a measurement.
{"formula": "ScZrAs2", "space_group": "I4_1/amd", "property": "optical response and colour of a metal", "method": {"name": "r²SCAN", "program": "dft", "known_error": "In our tests on 21 metals, its reflectance near 633 nm missed the measured one by 4 percentage points in the median, but by 19 to 28 in copper, TiN and AuAl₂, and in an earlier test by 38 in VN."}, "notes": ["The spectrum is that of independent particles, without local fields or spin–orbit coupling. The free electrons' damping isn't calculated, but taken as 0.1 eV. The transitions between bands are smeared by 0.1 eV, and their lifetimes, which would smooth peaks and dips, are left out.", "A reflectance is a flat surface's at normal incidence, and the colour is that of its mirror reflection in daylight. They and ε are means over polarisations. The film is free-standing and has that mean ε, and the sunlight is AM1.5G. The sphere is far smaller than the wavelength, and a value for a range is a mean over photon energy. The dip is the lowest clear local minimum from 390 to 750 nm, and its place is only rough.", "The lowest plasmon is taken as the first energy at which ε₁ rises through zero with an ε₂ under 2, or under 5 if that zero is sharp. The strongest peak of energy loss can lie far higher. Over 8 eV ε₁ often grazes zero, so the plasmon can be many eV wide, and another zero could have counted. Its energy hasn't been tested against measurement."], "structure": {"origin_choice": 2, "cell": {"a": 5.451, "c": 10.944}, "sites": [["Sc", "4a", 0, 0.75, 0.125], ["Zr", "4b", 0, 0.25, 0.375], ["As", "8e", 0, 0.25, 0.1235]], "relaxed_in": "r²SCAN", "starting_structure": "a calculated one, made by putting other elements into a structure from the Materials Project or the Crystallography Open Database and relaxing it with the learned potential PET-OMat"}, "values": {"unscreened_plasma_energy_of_free_electrons_eV": 4.57, "least_unscreened_plasma_energy_over_polarisations_eV": 3.61, "polarisation_of_plasmon_and_onset": "across c", "lowest_plasmon_eV": 18.0, "interband_onset_eV": null, "reflectance_percent": {"450 nm": 40, "550 nm": 37, "633 nm": 34, "650 nm": 34}, "permittivity_at_633_nm": {"ε1": 6.9, "ε2": 9.0}, "dip_in_reflectance": {"wavelength_nm": 750, "reflectance_percent": 33}, "interband_ε2": {"0.5 eV": 27, "0.75 eV": 16, "1 eV": 9.3, "1.25 eV": 7.9, "1.5 eV": 7.5, "2 eV": 8.9, "3 eV": 13, "5 eV": 10}, "colour_CIELAB": {"L*": 67, "a*": -1, "b*": -4, "C*": 4}, "sunlight_absorbed_by_an_opaque_piece_percent": 54, "daylight_through_a_10_nm_film_percent": 38, "width_of_hyperbolic_range_eV": 0.0, "absorption_of_a_small_sphere_in_water_um2_per_um3": {"400 to 700 nm": 12, "700 to 1350 nm": 12}, "mean_interband_ε2_from_800_to_2500_nm": 13}, "ground_state": {"method": "r²SCAN", "program": "dft", "energy_above_hull_meV_per_atom": 12, "magnetic_order": "none"}, "notes_on_the_results": {"notes": ["The free electrons' plasma energy is 4.57 eV (5.0 across c and 3.6 along c). The plasmon is given for light polarised across c, where the crystal conducts best. That polarisation's ε₁ first rises through zero at 1.35 eV, but with an ε₂ of 7.7 that is too damped to count as a plasmon. The lowest zero that is sharp, or has little loss, is the plasmon at 18.00 eV.", "Up to 8 eV, the mean ε₂ of the transitions between bands has local peaks of 32 at 0.6 eV and 13 at 3.3 eV. For light polarised across c, the ε₂ of the transitions between bands is already over 1 at 0.3 eV, the lowest energy that is looked at, so no onset is given. A clear window, in which it stays under 1 just above the plasmon, is looked for only where the plasmon lies under 5 eV.", "Between 0.5 and 5 eV, a small sphere of it in water absorbs with its most prominent peak at 1.30 eV, where its cross-section for each volume is 15 μm² per μm³ and ε is −1.1 + 7.8i for the polarisation that absorbs most. By 5 eV that cross-section has risen further, to 50. The sphere's plasmon needs ε₁ near −3.5 and a small ε₂.", "From 4.69 eV to 4.86 eV, ε₁ is negative for one polarisation and positive for another, and that is the widest of several such stretches. But to count as hyperbolic it has to be larger in size than ε₂ in both, and no such range is 0.05 eV wide. Within that stretch it comes nearest at 4.80 eV, where ε is −0.25 + 10i across c and 0.26 + 11i along c."]}, "run_times": {"this_property": ["r²SCAN single point with independent-particle optics (8 atoms, 392 k-points, 196-point k-mesh for the optics, 123 bands, k·p interpolation between the k-points): 52 s on 4 vCPUs (AMD EPYC)."]}}